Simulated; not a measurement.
{"formula": "Bi14Te13S8", "space_group": "R-3", "property": "orbital make-up of the electronic states", "method": {"name": "r²SCAN+rVV10, with Löwdin's projections of the states", "program": "our DFT code", "known_error": "In our tests on 61 crystals, our DFT code and VASP agreed within 0.05 eV on a centre and 1 point on a share nine times in ten, but another choice of orbitals often changes a share by 10 to 60% of itself, and typically moves a centre by 0.1 eV, or by 0.3 for an early metal's d and 0.7 for a metal's p."}, "notes": ["Our DFT code projects the states on free atoms' orbitals, made orthogonal by Löwdin's method, and our own script averages over energy, so counts and shares are approximate.", "A shell's centre is the mean energy of the middle 80% of its filled states, over all its element's atoms, and its marks are the means around their 10% and 90% points. Its count includes its share of the bonds, so a formally empty shell has one too.", "Energies are from the valence-band top, and states are counted down to −17 eV. A shell may have gaps between its marks, so its centre is a mean and needn't be a level. Weight in a distant band can pull a mark far out, and the centre too.", "The shares of the highest filled and the lowest empty state are means over any states that are degenerate with them. Those within 0.3 eV can differ, since a flatter band nearby can outweigh that state.", "The rest of the states lies in shells that aren't named, such as most elements' outer s, or in no orbital, as between the atoms.", "These states are calculated without spin–orbit coupling, which would split Bi 6p and Te 5p, and could mix or swap the make-up of the band edges.", "The remaining notes are on the crystal's structure and ground state.", "The ground state's band edges weren't searched for again with spin–orbit coupling, so its gap with that may be too wide. The ground state's two gaps alone don't show whether spin–orbit coupling has inverted the bands.", "Without spin–orbit coupling, the gap in r²SCAN+rVV10 of a compound of Pb, Bi or Po can be far wider than the real one, as it is in PbTe and Bi₂Te₃.", "With spin–orbit coupling a gap in r²SCAN+rVV10 is usually too narrow, unless the bands are inverted, so it needn't be nearer the real one than the gap without."], "values": {"filled_shells": {"Bi 6s": {"electrons_per_atom": 2.0, "centre_eV": -10.58, "lower_mark_eV": -13.2, "upper_mark_eV": -4.3}, "Bi 6p": {"electrons_per_atom": 2.5, "centre_eV": null, "lower_mark_eV": null, "upper_mark_eV": -1.6}, "Te 5s": {"electrons_per_atom": 1.9, "centre_eV": -10.63, "lower_mark_eV": -12.4, "upper_mark_eV": -7.3}, "Te 5p": {"electrons_per_atom": 4.3, "centre_eV": -2.16, "lower_mark_eV": -4.9, "upper_mark_eV": -0.6}, "S 3p": {"electrons_per_atom": 4.7, "centre_eV": -2.67, "lower_mark_eV": -5.2, "upper_mark_eV": -0.9}}, "shares_within_0.3_eV_of_the_valence_band_top_percent": {"Te 5p": 64, "S 3p": 14, "Bi 6s": 10, "Bi 6p": 8, "Te 5s": 2, "the rest": 2}, "shares_within_0.3_eV_of_the_conduction_band_bottom_percent": {"Bi 6p": 59, "Te 5p": 17, "Te 5s": 7, "Bi 6s": 3, "S 3p": 3, "the rest": 12}, "shares_of_the_highest_filled_state_percent": {"Te 5p": 65, "S 3p": 14, "Bi 6s": 12, "Bi 6p": 4, "Te 5s": 1, "the rest": 3}, "shares_of_the_lowest_empty_state_percent": {"Bi 6p": 67, "Te 5s": 9, "Te 5p": 7, "Bi 6s": 2, "S 3p": 1, "the rest": 13}}, "structure": {"cell": {"a": 11.206, "c": 30.682}, "sites": [["Bi", "6c", 0, 0, 0.3923], ["Bi", "18f", 0.0432, 0.2295, 0.2772], ["Bi", "18f", 0.052, 0.2475, 0.0613], ["Te", "3a", 0, 0, 0], ["Te", "18f", 0.0518, 0.2408, 0.8833], ["Te", "18f", 0.0618, 0.2426, 0.4509], ["S", "6c", 0, 0, 0.2323], ["S", "18f", 0.0419, 0.237, 0.666]], "relaxed_in": "r²SCAN+rVV10", "starting_structure": "a calculated one from the Materials Project"}, "ground_state": {"method": "r²SCAN+rVV10", "program": "our DFT code", "energy_above_hull_meV_per_atom": 17, "magnetic_order": "none"}, "notes_on_the_results": {"notes": ["Part of Bi 6p lies far down, among the s bands, which pull its lower mark down to −10.1 eV, and can pull its centre too, which comes out at −3.79 eV, so neither is given as a value."]}, "run_times": {"this_property": ["Our DFT code, r²SCAN+rVV10 single point with density of states (35 atoms, 4×4×4 k-mesh, 6×6×6 k-mesh for the density of states): 2.8 min on 16 vCPUs (AMD EPYC)."]}}